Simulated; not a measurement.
{"formula": "Fe2As3Te", "space_group": "Pm", "property": "orbital make-up of the electronic states", "method": {"name": "r²SCAN, with Löwdin's projections of the states", "program": "our DFT code", "known_error": "In our tests on 61 crystals, our DFT code and VASP agreed within 0.05 eV on a centre and 1 point on a share nine times in ten, but another choice of orbitals often changes a share by 10 to 60% of itself, and typically moves a centre by 0.1 eV, or by 0.3 for an early metal's d and 0.7 for a metal's p."}, "notes": ["Our DFT code projects the states on free atoms' orbitals, made orthogonal by Löwdin's method, and our own script averages over energy, so counts and shares are approximate.", "A shell's centre is the mean energy of the middle 80% of its filled states, over all its element's atoms, and its marks are the means around their 10% and 90% points. Its count includes its share of the bonds, so a formally empty shell has one too.", "Energies are from the Fermi level, and states are counted down to −12 eV, or −17 for As 4s, As 4p, Te 5s and Te 5p. A shell may have gaps between its marks, so its centre is a mean and needn't be a level. Weight in a distant band can pull a mark far out, and the centre too.", "Densities of states are of both spins, and are converged to about 5%, except beside narrow peaks and in dips. Those at the Fermi level are averaged over about 0.1 eV, so beside a steep edge they take in its tail.", "The rest of the states lies in shells that aren't named, such as most elements' outer s, or in no orbital, as between the atoms. Most metals' empty p shells aren't projected on, so their neighbours' counts and shares take in part of that weight.", "These states are calculated without spin–orbit coupling, which would split Te 5p.", "The remaining notes are on the crystal's structure and ground state.", "r²SCAN can give a metal moments that are too large, or that the real one lacks, and can choose the wrong order."], "structure": {"cell": {"a": 5.226, "b": 3.201, "c": 6.077, "beta": 90.53}, "sites": [["Fe", "1a", 0, 0, 0], ["Fe", "1b", 0.4832, 0.5, 0.5137], ["As", "1a", 0.1732, 0, 0.3742], ["As", "1a", 0.8028, 0, 0.6398], ["As", "1b", 0.2836, 0.5, 0.8532], ["Te", "1b", 0.67, 0.5, 0.14]], "relaxed_in": "r²SCAN", "starting_structure": "a calculated one from the Open Quantum Materials Database"}, "values": {"filled_shells": {"Fe 3d": {"electrons_per_atom": 7.0, "centre_eV": -1.79, "lower_mark_eV": -3.9, "upper_mark_eV": -0.4}, "As 4s": {"electrons_per_atom": 1.7, "centre_eV": -10.94, "lower_mark_eV": -13.1, "upper_mark_eV": -6.6}, "As 4p": {"electrons_per_atom": 3.5, "centre_eV": -3.38, "lower_mark_eV": -7.2, "upper_mark_eV": -1.1}, "Te 5s": {"electrons_per_atom": 1.8, "centre_eV": -12.2, "lower_mark_eV": -14.2, "upper_mark_eV": -7.2}, "Te 5p": {"electrons_per_atom": 4.0, "centre_eV": -4.21, "lower_mark_eV": -7.8, "upper_mark_eV": -1.4}}, "states_at_the_fermi_level_per_eV_per_atom": 0.23, "mean_states_per_eV_per_atom_in_ranges_from_the_fermi_level": {"−1.5 to 0 eV": 0.98, "−0.3 to 0 eV": 0.46, "0 to 0.3 eV": 0.16, "0 to 1.5 eV": 0.35}, "shares_at_the_fermi_level_percent": {"Fe 3d": 68, "As 4p": 19, "Te 5p": 7, "As 4s": 1, "Te 5s": 1, "the rest": 4}, "states_at_the_fermi_level_per_eV_per_atom_of_its_element": {"Fe 3d": 0.47, "As 4s": 0.006, "As 4p": 0.087, "Te 5s": 0.008, "Te 5p": 0.093}}, "ground_state": {"method": "r²SCAN", "program": "our DFT code", "energy_above_hull_meV_per_atom": 51, "magnetic_order": "ferrimagnetic"}, "notes_on_the_results": {"notes": ["Within 1.5 eV of the Fermi level the density of states, per eV and atom and averaged over about 0.1 eV, is highest (1.61) at −1.45 eV. Within 1.5 eV of the Fermi level it is lowest (0.14) at +0.20 eV.", "The remaining notes are on the crystal's structure and ground state.", "Its opposed Fe moments are equal, as in an antiferromagnet, and it counts as ferrimagnetic only because no symmetry relates their sites."]}, "run_times": {"this_property": ["Our DFT code, r²SCAN single point with density of states (6 atoms, 462 k-points, 2,860-point k-mesh for the density of states, spin-polarised): 88 s on 16 vCPUs (AMD EPYC)."]}}